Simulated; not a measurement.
{"formula": "V4CoRu5", "space_group": "P4/mmm", "property": "relaxed structure and formation energy", "method": {"name": "r²SCAN", "program": "dft", "known_error": "On magnetic metals in our tests, it missed measured formation enthalpies by 0.08 eV per atom and volumes by 2% on average. Its competing phases and elements may have used any of our builds. Put on one zero, their energies agreed within 0.13 meV per atom in nine of ten, but about one magnetic run in fifty ended in another state."}, "notes": ["A learned potential took the relaxation's first steps, and DFT finished it. No distortion of lower symmetry was looked for, except any that an order of spins or orbitals brings, so the crystal may be unstable against one.", "The hull is built from a list of measured and predicted phases of these elements, in the same method. Most of those were relaxed by a learned potential and then loosely by DFT, which in a few left the potential's cell as it was.", "In our tests the cohesive energies of 22 transition metals missed by 0.4 eV per atom on average, and a compound carries its elements' errors in proportion.", "The states at the Fermi level are averaged over about 0.1 eV.", "A label such as V1 counts that element's sites, in the structure's order.", "The formation energy is relative to bcc V, ferromagnetic fcc Co (lower in r²SCAN than its usual form) and hcp Ru.", "Our list of phases has no other structure of this formula, so none was compared.", "r²SCAN puts the magnetic metals Cr, Fe and Co too low in energy beside many of their compounds, so one that has been made can seem unstable, most of all where that element is among its competing phases. In our tests, the formation energies of CoSb, Co₂P, Zr₂Co, HfCo₂, FeGe, FeSi and Cr₃Si lay about 0.1 to 0.2 eV per atom above measured ones, but those of Pt's alloys with Cr or Fe (CrPt₃, FePt, FePt₃ and Fe₃Pt) lay about as far below.", "The calculation leaves out spin–orbit coupling, which is strong on Ru, and can change or remove the moments, and with them the order and any gap.", "r²SCAN can give a metal moments that are too large, or that the real one lacks, and can choose the wrong order."], "caution": "Some of these results are doubtful; see the notes after them.", "structure": {"cell": {"a": 2.992, "c": 14.852}, "sites": [["V", "2g", 0, 0, 0.1921], ["V", "2g", 0, 0, 0.3979], ["Co", "1a", 0, 0, 0], ["Ru", "1d", 0.5, 0.5, 0.5], ["Ru", "2h", 0.5, 0.5, 0.1022], ["Ru", "2h", 0.5, 0.5, 0.3005]], "relaxed_in": "r²SCAN", "before_relaxation": {"source": "a calculated one from the Alexandria database", "space_group": "P4/mmm", "cell": {"a": 3.029, "c": 14.718}, "sites": [["V", "2g", 0, 0, 0.1877], ["V", "2g", 0, 0, 0.3963], ["Co", "1a", 0, 0, 0], ["Ru", "1d", 0.5, 0.5, 0.5], ["Ru", "2h", 0.5, 0.5, 0.1003], ["Ru", "2h", 0.5, 0.5, 0.2977]]}}, "values": {"formation_energy_eV_per_atom": -0.25, "energy_above_hull_meV_per_atom": 30, "cohesive_energy_eV_per_atom": 5.74, "band_gap_eV": 0.0, "states_at_fermi_level_per_eV_per_atom": 0.75, "unenhanced_sommerfeld_coefficient_mJ_per_K2_per_mol_of_atoms": 1.76, "density_g_per_cm3": 9.59, "volume_Å3_per_atom": 13.3, "magnetic_order": "ferrimagnetic", "kind_of_order_is_decided_in_this_method": false, "net_moment_μB_per_formula_unit": 0.95, "dimensions_of_bonding": 3, "is_polar": false, "nearest_neighbours_Å": {"V–Ru": 2.5, "Co–Ru": 2.6}, "neighbours": {"V1": "8 Ru (4 at 2.50 and 4 at 2.66 Å), 1 Co at 2.85 Å and 5 V (4 at 2.99 and 1 at 3.06 Å)", "V2": "8 Ru (4 at 2.56 and 4 at 2.60 Å) and 6 V (4 at 2.99, 1 at 3.03 and 1 at 3.06 Å)", "Co": "8 Ru at 2.60 Å, 2 V at 2.85 Å and 4 Co at 2.99 Å", "Ru1": "8 V at 2.60 Å and 6 Ru (2 at 2.96 and 4 at 2.99 Å)", "Ru2": "4 V at 2.50 Å, 4 Co at 2.60 Å and 6 Ru (1 at 2.94, 4 at 2.99 and 1 at 3.04 Å)", "Ru3": "8 V (4 at 2.56 and 4 at 2.66 Å) and 6 Ru (1 at 2.94, 1 at 2.96 and 4 at 2.99 Å)"}, "lowest_mixture_of_other_formulas": [{"formula": "V3Ru5", "space_group": "Pbam", "share_of_atoms": 0.65, "formation_energy_eV_per_atom": -0.29, "structure_is_by_analogy": true}, {"formula": "V5Ru3", "space_group": "Cmmm", "share_of_atoms": 0.25, "formation_energy_eV_per_atom": -0.367, "structure_is_from": "Alexandria"}, {"formula": "Co", "share_of_atoms": 0.1}], "energy_above_that_mixture_meV_per_atom": 30}, "notes_on_the_results": {"notes": ["The magnetic order is undecided, since the lowest states are too close to rank with confidence."]}, "run_times": {"relaxation_and_ground_state": ["The learned potential PET-OMat, first guess at the structure, which DFT may not use (10 atoms): 8 s on 4 vCPUs (Intel Xeon).", "r²SCAN single point (10 atoms, 64 k-points, spin-polarised): 5.2 min on 4 vCPUs (Intel Xeon).", "r²SCAN single point, 2 runs (20 atoms, 144 k-points, spin-polarised, light settings): 75 s to 2.9 min each on 16 vCPUs (Intel Xeon).", "r²SCAN relaxation, 5 runs (spin-polarised): from 11 s (10 atoms, 288 k-points, 6 steps) to 3.8 min (40 atoms, 288 k-points, 4 steps) on 16 vCPUs, summing to 6.9 min.", "r²SCAN single point, 5 runs (10 atoms): from 11 s (288 k-points, light settings) to 64 s (676 k-points, spin-polarised) on 4 vCPUs, summing to 2.5 min.", "r²SCAN single point, 8 runs (spin-polarised): from 8 s (20 atoms, 144 k-points, light settings) to 8.2 min (40 atoms, 288 k-points) on 16 vCPUs, summing to 11 min.", "r²SCAN single point with band energies (10 atoms, 1,152 k-points, bands at 169 k-points, spin-polarised): 31 s on 16 vCPUs (Intel Xeon).", "Together these used 6.6 vCPU-hours."]}}